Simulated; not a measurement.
{"formula": "CaMg2SbAs", "space_group": "P3m1", "property": "Seebeck coefficient against doping and temperature", "of": {"carriers": "holes"}, "method": {"name": "Boltzmann equation at a constant relaxation time, on r²SCAN's bands with spin–orbit coupling and without rVV10", "program": "The DFT code and BoltzTraP2 26.3.1", "known_error": "In our only tests with gaps over 1 eV in r²SCAN, on three oxides and TiCoSb, whose gaps reach 2.2 eV, it fell short of all 14 measured coefficients, typically by a third."}, "notes": ["BoltzTraP2 interpolated the bands from 377 k-points that symmetry leaves distinct, and misses further points near the edges by about 1 meV.", "Each mass is that of one parabolic band with as many holes and the same conductivity or Seebeck coefficient.", "The values without an axis are for grains of all orientations side by side.", "While one sign of carrier conducts, the coefficient depends on how the relaxation time changes with energy, and not on its length. The second set of values has scattering in proportion to the density of states, which in doped crystals missed measurements by more, nearly always falling short, and sometimes had the wrong sign.", "The highest power factor is sought among the dopings of 10¹⁷ to 10²¹ per cm³ that give the coefficient the carriers' own sign, and leave the Fermi level within 0.5 eV of the gap.", "Doping only moves the Fermi level in the static crystal's bands, which is crude at 10²¹ per cm³. Phonon drag and polarons are left out, and whether the crystal can be so doped or so heated isn't calculated.", "The remaining notes are on the crystal's structure and ground state.", "The gap in r²SCAN+rVV10 is typically 20 to 30% too narrow, by our tests.", "With spin–orbit coupling a gap in r²SCAN+rVV10 is usually too narrow, so it needn't be nearer the real one than the gap without."], "caution": "Some of these results are doubtful; see the notes after them.", "structure": {"cell": {"a": 4.494, "c": 7.31}, "sites": [["Ca", "1a", 0, 0, 0], ["Mg", "1b", "1/3", "2/3", 0.3447], ["Mg", "1c", "2/3", "1/3", 0.6075], ["Sb", "1b", "1/3", "2/3", 0.7442], ["As", "1c", "2/3", "1/3", 0.2387]], "relaxed_in": "r²SCAN+rVV10", "starting_structure": "a calculated one from the Open Quantum Materials Database"}, "values": {"net_doping_per_cm3": [1e+18, 1e+19, 1e+20, 1e+21], "seebeck_coefficient_microvolt_per_K": {"300 K": [410, 228, 97, 27], "600 K": [534, 340, 167, 55], "900 K": [591, 404, 219, 84]}, "seebeck_coefficient_with_scattering_by_density_of_states_microvolt_per_K": {"300 K": [319, 143, 50, 6], "600 K": [441, 250, 98, 14], "900 K": [508, 316, 141, 27]}, "seebeck_coefficient_by_axis_microvolt_per_K": {"a": {"300 K": [401, 219, 94, 29], "600 K": [527, 334, 165, 58], "900 K": [587, 402, 219, 87]}, "c": {"300 K": [455, 268, 106, 21], "600 K": [556, 359, 172, 46], "900 K": [604, 410, 218, 74]}}, "conductivity_over_relaxation_time_1e18_per_ohm_m_s": {"300 K": [0.06, 0.58, 5.0, 35], "600 K": [0.052, 0.51, 4.7, 34], "900 K": [0.046, 0.46, 4.4, 33]}, "conductivity_over_relaxation_time_by_axis_1e18_per_ohm_m_s": {"a": {"300 K": [0.075, 0.7, 5.6, 40], "600 K": [0.06, 0.58, 5.3, 39], "900 K": [0.053, 0.52, 4.9, 37]}, "c": {"300 K": [0.032, 0.33, 3.9, 24], "600 K": [0.036, 0.36, 3.7, 24], "900 K": [0.034, 0.34, 3.3, 23]}}, "undoped_seebeck_coefficient_microvolt_per_K": {"600 K": -230, "900 K": -210}, "undoped_seebeck_coefficient_with_scattering_by_density_of_states_microvolt_per_K": {"600 K": 471, "900 K": 221}, "undoped_seebeck_coefficient_by_axis_microvolt_per_K": {"a": {"600 K": -342, "900 K": -292}, "c": {"600 K": 484, "900 K": 280}}, "undoped_conductivity_over_relaxation_time_1e18_per_ohm_m_s": {"600 K": 7.9e-05, "900 K": 0.0071}, "undoped_conductivity_over_relaxation_time_by_axis_1e18_per_ohm_m_s": {"a": {"600 K": 0.0001, "900 K": 0.0091}, "c": {"600 K": 3.2e-05, "900 K": 0.0031}}, "undoped_carriers_of_each_sign_per_cm3": {"600 K": 650000000000000.0, "900 K": 6.2e+16}, "fermi_level_below_the_valence_band_top_eV": {"300 K": [-0.05, 0.01, 0.12, 0.4], "600 K": [-0.18, -0.05, 0.1, 0.39], "900 K": [-0.33, -0.15, 0.05, 0.38]}, "conductivity_mass_in_electron_masses": {"300 K": [0.47, 0.49, 0.56, 0.81], "600 K": [0.55, 0.55, 0.6, 0.84], "900 K": [0.61, 0.62, 0.65, 0.87]}, "seebeck_mass_in_electron_masses": {"300 K": [0.52, 0.57, 0.75, 0.89], "600 K": [0.69, 0.7, 0.77, 0.93], "900 K": [0.77, 0.77, 0.81, 0.97]}, "highest_power_factor_over_relaxation_time_1e10_W_per_m_K2_s": {"300 K": 4.7, "600 K": 14, "900 K": 25}, "doping_at_that_power_factor_per_cm3": {"300 K": 9e+19, "600 K": 2e+20, "900 K": 4e+20}, "seebeck_coefficient_at_that_power_factor_microvolt_per_K": {"300 K": 102, "600 K": 127, "900 K": 134}, "gap_of_these_bands_eV": 1.19}, "ground_state": {"method": "r²SCAN+rVV10", "program": "dft", "energy_above_hull_meV_per_atom": 24, "magnetic_order": "none"}, "notes_on_the_results": {"notes": ["The undoped crystal's own electrons and holes change the coefficient by 10 μV/K or more up to 10¹⁸ per cm³ at 900 K, and the second set's often at heavier doping and lower temperature too. Those values hang on the gap, and on giving electrons and holes the same relaxation time. r²SCAN usually makes a gap too narrow. HSE06 gives these bands a gap of 1.36 eV.", "The bands have a gap of 1.19 eV, against a gap of 1.37 eV without spin–orbit coupling.", "Within 0.3 eV of their top, the valence bands have maxima at Γ (one valley) and at Γ (one valley, 0.07 eV lower).", "The undoped values hang on the gap, and the coefficient above all on the assumption that electrons and holes have the same relaxation time. At 600 and 900 K the two sets disagree even in its sign, so the bands alone don't settle it. At 600 and 900 K they hold only for a perfect crystal, since a real one's defects can outnumber so few carriers. At 600 K the coefficient can be tens of μV/K off, since the sums count no state over 18 kT from the Fermi level. At 300 K the gap is too wide for the sums to give them."]}, "run_times": {"this_property": ["r²SCAN single point, 2 runs (5 atoms): 7 s (100 k-points) and 9 s (375 k-points) on 4 vCPUs (AMD EPYC).", "r²SCAN single point with band energies, 2 runs (5 atoms, 100 k-points): 7 s (bands at 25 k-points) and 14 s (bands at 69 k-points) on 4 vCPUs (AMD EPYC).", "r²SCAN+SOC single point with band energies (5 atoms, 100 k-points, bands at 44 k-points): 28 s on 4 vCPUs (Intel Xeon).", "r²SCAN+SOC single point with band energies, 2 runs (5 atoms, 100 k-points): 10 s (bands at 220 k-points) and 20 s (bands at 153 k-points) on 16 vCPUs.", "BoltzTraP2, band interpolation and Boltzmann transport (5 atoms, 10 bands, 377 irreducible k-points): 6 s on 4 vCPUs (Intel Xeon).", "BoltzTraP2, band interpolation and search for valleys (5 atoms, 10 bands, 377 irreducible k-points): 4 s on 4 vCPUs (Intel Xeon).", "Together these used 13 vCPU-minutes."]}}